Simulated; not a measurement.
{"formula": "Ag4Zn2Sn", "space_group": "I4/mmm", "property": "relaxed structure and formation energy", "method": {"name": "r²SCAN", "program": "dft", "known_error": "On alloys and other crystals with few anions or none in our tests, it missed measured formation enthalpies by 0.05 eV per atom and volumes by 1.5% on average. Its competing phases and elements may have used any of our builds. Put on one zero, their energies agreed within 0.13 meV per atom in nine of ten, but about one magnetic run in fifty ended in another state."}, "notes": ["A learned potential took the relaxation's first steps, and DFT finished it. No distortion of lower symmetry was looked for, except any that an order of spins or orbitals brings, so the crystal may be unstable against one.", "The values with spin–orbit coupling rest on a further run, with no atom moved. All the others leave it out.", "The hull is built from a list of measured and predicted phases of these elements, in the same method. Most of those were relaxed by a learned potential and then loosely by DFT, which in a few left the potential's cell as it was.", "In our tests the cohesive energies of 22 transition metals missed by 0.4 eV per atom on average, and a compound carries its elements' errors in proportion.", "The states at the Fermi level are averaged over about 0.1 eV.", "The formation energy is relative to fcc Ag, hcp Zn and grey Sn.", "Our list of phases has no other structure of this formula, so none was compared.", "r²SCAN puts grey tin, the reference for Sn, about 0.1 eV per atom too far below white tin, the metal (against the real difference in Mehl et al., arXiv:2010.07168). So a metal's formation energy can be about 0.1 eV too high for each Sn atom, as our fit to measured intermetallics also finds, with a wide scatter. That changes its energy above the hull only where elemental Sn is a competing phase."], "structure": {"cell": {"a": 6.975, "c": 5.21}, "sites": [["Ag", "8h", 0.3008, 0.3008, 0], ["Zn", "4d", 0, 0.5, 0.25], ["Sn", "2a", 0, 0, 0]], "relaxed_in": "r²SCAN", "before_relaxation": {"source": "a calculated one from the Alexandria database", "space_group": "C2/m", "cell": {"a": 8.749, "b": 7.022, "c": 5.257, "beta": 125.81}, "sites": [["Ag", "8j", 0.1985, 0.1998, 0.6997], ["Zn", "4i", 0.4999, 0, 0.7506], ["Sn", "2a", 0, 0, 0]]}}, "values": {"formation_energy_eV_per_atom": 0.085, "energy_above_hull_meV_per_atom": 117, "cohesive_energy_eV_per_atom": 2.44, "band_gap_eV": 0.0, "states_at_fermi_level_per_eV_per_atom": 0.29, "unenhanced_sommerfeld_coefficient_mJ_per_K2_per_mol_of_atoms": 0.68, "density_g_per_cm3": 8.92, "volume_Å3_per_atom": 18.11, "magnetic_order": "none", "formation_energy_with_spin_orbit_eV_per_atom": 0.087, "band_gap_with_spin_orbit_eV": 0.0, "states_at_fermi_level_with_spin_orbit_per_eV_per_atom": 0.29, "dimensions_of_bonding": 3, "is_polar": false, "nearest_neighbours_Å": {"Zn–Zn": 2.6, "Ag–Ag": 2.78, "Ag–Sn": 2.97}, "neighbours": {"Ag": "4 Ag (2 at 2.78 and 2 at 2.79 Å), 4 Zn at 2.83 Å and 3 Sn (1 at 2.97 and 2 at 3.26 Å)", "Zn": "2 Zn at 2.60 Å and 8 Ag at 2.83 Å", "Sn": "12 Ag (4 at 2.97 and 8 at 3.26 Å)"}, "shortest_distances_of_other_pairs_Å": {"Zn–Sn": 3.72}, "lowest_mixture_of_other_formulas": [{"formula": "Ag2Zn", "space_group": "P-62m", "share_of_atoms": 0.857, "formation_energy_eV_per_atom": -0.038, "structure_is_from": "Alexandria"}, {"formula": "Sn", "share_of_atoms": 0.143}], "energy_above_that_mixture_meV_per_atom": 117}, "notes_on_the_results": {"notes": ["The crystal's relaxation began in space group C2/m with 7 atoms in the primitive cell, and ended within 0.03 Å of the higher symmetry of space group I4/mmm.", "No lower state came from starting with parallel or opposed spins.", "Its electrons could fill whole bands, but these overlap the next by at least 1.97 eV."]}, "run_times": {"relaxation_and_ground_state": ["The learned potential PET-MAD, first guess at the structure, which DFT may not use (7 atoms): 21 s on 4 vCPUs (AMD EPYC).", "r²SCAN single point, 5 runs (7 atoms): from 6 s (80 k-points, spin-polarised) to 15 s (256 k-points, spin-polarised, light settings) on 4 vCPUs, summing to 52 s.", "r²SCAN single point, 4 runs (14 atoms, 128 k-points, spin-polarised, light settings): 7 to 14 s each on 16 vCPUs, summing to 40 s.", "r²SCAN relaxation, 2 runs (7 atoms, 7 steps): 10 s (7×7×7 k-mesh) and 27 s (720 k-points) on 16 vCPUs.", "r²SCAN single point with band energies (7 atoms, 320 k-points, bands at 216 k-points): 32 s on 4 vCPUs (Intel Xeon).", "r²SCAN single point with density of states (7 atoms, 6×6×6 k-mesh, 12×12×12 k-mesh for the density of states): 24 s on 4 vCPUs (Intel Xeon).", "r²SCAN+SOC single point with density of states (7 atoms, 6×6×6 k-mesh, 12×12×12 k-mesh for the density of states): 10 s on 16 vCPUs (AMD EPYC).", "Together these used 32 vCPU-minutes."]}}